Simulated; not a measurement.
{"material": "amorphous Ba₀.₅Y₀.₅O₁.₀₇N₀.₁₂ on Si", "family": "amorphous insulators on silicon, germanium and other cubic channels", "design": {"channel": "Si", "host": "Y", "guest": "Ba", "share": 0.5, "nitrogen": 0.1}, "what": "one cell of amorphous Ba₀.₅Y₀.₅O₁.₀₇N₀.₁₂", "formula": "Ba21Y21N5O45", "method": "Quenched from the melt with the learned potential PET-MAD, which also gave the vibrations, and relaxed with its cell in r²SCAN (our DFT code). The gap with vibrations is from one snapshot, so its difference from the gap at rest is noisy. A gap is at Γ. It passes over one filled level for every 20 anions, and up to as many empty ones that are spread over fewer than ten atoms. The optical permittivity is from r²SCAN in VASP.", "check_against_measurements": {"summary": "This method failed its check, against internal photoemission from one group on 12 channels and photoemission from seven groups on silicon. Between channels, a change in the insulator's conduction edge over the channel's valence edge was 0.68 eV off (root mean square), where 0.5 was allowed and predicting no change gives 0.70. A change of insulator was 0.69 eV off for electrons, against 0.64, and 0.87 for holes, against 0.92. Without silica, both were about twice as far off as predicting no change. Against internal photoemission, the conduction edges of insulators other than silica lay 0.5 eV too low on silicon, on average, and 0.5 eV too high on germanium. Barriers for holes were 0.7 eV too high on average, and Al₂O₃'s and HfO₂'s on silicon 0.9 to 2.3 eV too high. Nine of the alloy channels weren't compared, SiGe among them. The channel's gap, which the barrier for electrons subtracts, is unchecked, as are the density, the permittivity and the bonds.", "properties": {}}, "caveats": ["By our own rule, a cell is partly crystallised if its cations' strongest Bragg peak is over half a perfect crystal's. Glassy ones have 0.15 to 0.4 of it, and some lie between.", "The hybrid's gaps of these glasses can miss those of real films by about 2 eV either way. Silica's is 9.9 eV against a measured 8.9 (Afanas'ev and Stesmans, 2000)."], "quench_ps": 13.8, "partly_crystallised": false, "density_g_cm3": 4.816, "optical_permittivity_zz": 3.737, "gap_ev": {"r2scan": 1.743, "hse06": 2.427, "dielectric_dependent_pbe0": 3.259, "dielectric_dependent_pbe0_with_vibrations": 3.064}, "cations": {"Ba": {"anions_around": 5.048, "median_bond_angstrom": 2.676}, "Y": {"anions_around": 4.857, "median_bond_angstrom": 2.242}}, "largest_force_left_ev_angstrom": 0.03, "structure_from_learned_potential": {"lattice_angstrom": [[12.418, 0.0, 0.0], [0.0, 12.418, 0.0], [0.0, 0.0, 12.418]], "sites_fractional": [["O", 0.8192, 0.5915, 0.5376], ["Y", 0.0976, 0.3211, 0.9578], ["Y", 0.2553, 0.0091, 0.2341], ["Ba", 0.3423, 0.0918, 0.9775], ["O", 0.309, 0.5263, 0.8542], ["Ba", 0.9619, 0.5532, 0.1591], ["Ba", 0.505, 0.6247, 0.8665], ["Ba", 0.333, 0.634, 0.6489], ["N", 0.4391, 0.7033, 0.1085], ["Y", 0.1776, 0.7565, 0.3978], ["O", 0.7712, 0.5545, 0.0609], ["O", 0.6452, 0.9078, 0.1695], ["O", 0.8608, 0.4312, 0.3318], ["Ba", 0.5623, 0.8951, 0.7161], ["Ba", 0.721, 0.3631, 0.0182], ["O", 0.429, 0.3732, 0.7197], ["O", 0.6666, 0.5331, 0.7608], ["O", 0.3144, 0.2332, 0.5436], ["N", 0.1919, 0.8458, 0.2327], ["Ba", 0.6529, 0.3615, 0.3738], ["Ba", 0.4035, 0.1386, 0.6929], ["O", 0.7658, 0.7813, 0.7031], ["O", 0.4389, 0.3303, 0.3596], ["Y", 0.5168, 0.8561, 0.0577], ["O", 0.1359, 0.6607, 0.0382], ["O", 0.0083, 0.9189, 0.7222], ["O", 0.5528, 0.2521, 0.5586], ["Y", 0.599, 0.0713, 0.1806], ["O", 0.6044, 0.5356, 0.2628], ["O", 0.0611, 0.3755, 0.5145], ["Ba", 0.9768, 0.9251, 0.3059], ["O", 0.9145, 0.0778, 0.8639], ["O", 0.1028, 0.2333, 0.8053], ["O", 0.5135, 0.0272, 0.5517], ["O", 0.1577, 0.014, 0.9595], ["Y", 0.0898, 0.0573, 0.8102], ["Y", 0.8777, 0.1162, 0.0272], ["O", 0.8945, 0.976, 0.1249], ["O", 0.0517, 0.4647, 0.8653], ["O", 0.6111, 0.141, 0.3355], ["Y", 0.8464, 0.9207, 0.7881], ["Y", 0.2665, 0.7008, 0.1531], ["N", 0.7865, 0.32, 0.587], ["O", 0.0727, 0.8712, 0.491], ["Y", 0.7877, 0.8305, 0.09], ["Ba", 0.7635, 0.6466, 0.3432], ["Y", 0.1576, 0.6012, 0.8766], ["O", 0.0555, 0.6275, 0.4346], ["O", 0.6097, 0.7239, 0.4555], ["Y", 0.5904, 0.5923, 0.1037], ["Ba", 0.4588, 0.6029, 0.3827], ["Y", 0.1735, 0.8664, 0.6395], ["O", 0.2739, 0.3082, 0.0032], ["Ba", 0.0564, 0.857, 0.0271], ["Ba", 0.889, 0.2695, 0.7633], ["Ba", 0.998, 0.2676, 0.2591], ["O", 0.5211, 0.4543, 0.0094], ["N", 0.2964, 0.7913, 0.5239], ["Ba", 0.3318, 0.3959, 0.1914], ["O", 0.4306, 0.0192, 0.1494], ["Ba", 0.7088, 0.1185, 0.5469], ["Y", 0.4061, 0.3733, 0.898], ["Y", 0.4558, 0.1611, 0.4274], ["Y", 0.1524, 0.4887, 0.4027], ["Ba", 0.1638, 0.115, 0.4885], ["Ba", 0.9598, 0.7208, 0.6013], ["Ba", 0.8084, 0.633, 0.8709], ["O", 0.1084, 0.0874, 0.288], ["O", 0.517, 0.9704, 0.9138], ["Y", 0.6265, 0.1239, 0.8815], ["Ba", 0.1832, 0.3742, 0.6771], ["O", 0.2206, 0.0277, 0.6891], ["O", 0.4736, 0.2078, 0.8824], ["Y", 0.4206, 0.3797, 0.5385], ["O", 0.5141, 0.7082, 0.6928], ["N", 0.9509, 0.2761, 0.0517], ["O", 0.3302, 0.0474, 0.3812], ["O", 0.8704, 0.8237, 0.9332], ["Ba", 0.4621, 0.8783, 0.4307], ["O", 0.1504, 0.7111, 0.7385], ["O", 0.8881, 0.7485, 0.2031], ["O", 0.1371, 0.4058, 0.247], ["O", 0.6449, 0.7436, 0.0016], ["Y", 0.6356, 0.375, 0.6807], ["O", 0.6978, 0.2817, 0.8293], ["O", 0.2872, 0.4898, 0.5146], ["Y", 0.6575, 0.6433, 0.609], ["Y", 0.8929, 0.4348, 0.5016], ["O", 0.6973, 0.1425, 0.0467], ["O", 0.2591, 0.6103, 0.3003], ["O", 0.7102, 0.0373, 0.7496], ["O", 0.565, 0.4904, 0.5399]]}, "structure_after_r2scan": {"lattice_angstrom": [[12.115, 0.104, 0.123], [0.104, 12.608, 0.011], [0.123, 0.011, 12.511]], "sites_fractional": [["O", 0.8186, 0.5874, 0.5459], ["Y", 0.0985, 0.3211, 0.9538], ["Y", 0.2565, 0.0055, 0.2367], ["Ba", 0.3402, 0.0972, 0.979], ["O", 0.3114, 0.5287, 0.8568], ["Ba", 0.9597, 0.5508, 0.1581], ["Ba", 0.4984, 0.6279, 0.8801], ["Ba", 0.3351, 0.6306, 0.6511], ["N", 0.4342, 0.7068, 0.096], ["Y", 0.1772, 0.7528, 0.3991], ["O", 0.7689, 0.5465, 0.0568], ["O", 0.6414, 0.9088, 0.1727], ["O", 0.8621, 0.434, 0.3327], ["Ba", 0.5586, 0.8962, 0.7143], ["Ba", 0.7223, 0.3605, 0.0088], ["O", 0.4176, 0.3666, 0.7172], ["O", 0.6656, 0.5286, 0.7654], ["O", 0.3129, 0.2326, 0.5404], ["N", 0.1905, 0.844, 0.2352], ["Ba", 0.6552, 0.3629, 0.3691], ["Ba", 0.4024, 0.1436, 0.6933], ["O", 0.7654, 0.78, 0.7086], ["O", 0.4382, 0.3322, 0.3584], ["Y", 0.5156, 0.8588, 0.0575], ["O", 0.1303, 0.6557, 0.0388], ["O", 0.0091, 0.9205, 0.7211], ["O", 0.5542, 0.2546, 0.5545], ["Y", 0.5996, 0.0714, 0.1782], ["O", 0.6058, 0.5448, 0.267], ["O", 0.0647, 0.375, 0.5107], ["Ba", 0.9777, 0.9204, 0.3046], ["O", 0.9102, 0.0771, 0.8625], ["O", 0.1098, 0.2294, 0.8049], ["O", 0.5138, 0.0329, 0.5484], ["O", 0.155, 0.0141, 0.9558], ["Y", 0.0908, 0.0561, 0.8068], ["Y", 0.8845, 0.114, 0.0277], ["O", 0.8967, 0.9748, 0.1256], ["O", 0.0531, 0.462, 0.859], ["O", 0.614, 0.1435, 0.3299], ["Y", 0.8454, 0.9205, 0.7888], ["Y", 0.2622, 0.6981, 0.153], ["N", 0.7895, 0.3177, 0.5836], ["O", 0.0688, 0.8673, 0.4914], ["Y", 0.7885, 0.8344, 0.0932], ["Ba", 0.7674, 0.6495, 0.3526], ["Y", 0.1542, 0.5994, 0.8771], ["O", 0.0538, 0.6254, 0.4353], ["O", 0.6116, 0.7273, 0.4681], ["Y", 0.5924, 0.594, 0.1071], ["Ba", 0.4567, 0.6076, 0.3937], ["Y", 0.1735, 0.8646, 0.6368], ["O", 0.2751, 0.3107, 0.0008], ["Ba", 0.0598, 0.8562, 0.0251], ["Ba", 0.8916, 0.2663, 0.7574], ["Ba", 0.0003, 0.2712, 0.2556], ["O", 0.517, 0.4542, 0.0169], ["N", 0.2987, 0.7853, 0.5214], ["Ba", 0.34, 0.4024, 0.1867], ["O", 0.4283, 0.0207, 0.147], ["Ba", 0.7085, 0.1204, 0.5463], ["Y", 0.4082, 0.3734, 0.8963], ["Y", 0.4553, 0.1626, 0.4257], ["Y", 0.1544, 0.4888, 0.3993], ["Ba", 0.1611, 0.1155, 0.4894], ["Ba", 0.9588, 0.7181, 0.6045], ["Ba", 0.8045, 0.639, 0.8762], ["O", 0.1052, 0.0861, 0.2894], ["O", 0.5213, 0.972, 0.9145], ["Y", 0.6305, 0.1223, 0.8792], ["Ba", 0.181, 0.3764, 0.6766], ["O", 0.2232, 0.0228, 0.6838], ["O", 0.4752, 0.2089, 0.8839], ["Y", 0.4186, 0.378, 0.536], ["O", 0.511, 0.7109, 0.7068], ["N", 0.9508, 0.2745, 0.0498], ["O", 0.3317, 0.0476, 0.3801], ["O", 0.8724, 0.8277, 0.934], ["Ba", 0.4656, 0.8816, 0.432], ["O", 0.1492, 0.7093, 0.7406], ["O", 0.8857, 0.7466, 0.2027], ["O", 0.138, 0.4101, 0.2424], ["O", 0.6512, 0.7447, 0.0096], ["Y", 0.6367, 0.3757, 0.6773], ["O", 0.6967, 0.2783, 0.822], ["O", 0.2864, 0.4931, 0.5139], ["Y", 0.6557, 0.6413, 0.6191], ["Y", 0.8946, 0.4345, 0.5014], ["O", 0.6997, 0.1395, 0.0433], ["O", 0.2627, 0.6081, 0.2993], ["O", 0.7082, 0.0356, 0.7424], ["O", 0.5608, 0.4931, 0.5463]]}, "run_times": ["r²SCAN and HSE06 on the channel's crystal in our DFT code (8 atoms): 26 s on 16 vCPUs (Intel Xeon).", "melt, quench and vibrations of the glass with PET-MAD, 6 runs (92 atoms): 1,623 to 1,756 s each on 4 vCPUs (AMD EPYC).", "r²SCAN relaxation of the glass in our DFT code, 6 runs (92 atoms): 208 to 946 s each on 16 vCPUs (AMD EPYC, Intel Xeon).", "levels of the glass in our DFT code, once with HSE06 and twice with dielectric-dependent PBE0, 6 runs (92 atoms): 275 to 505 s each on 16 vCPUs (AMD EPYC, Intel Xeon).", "melt and quench of the insulator on the channel with PET-MAD, 10 runs (204 atoms): 777 to 1,339 s each on 16 vCPUs (AMD EPYC).", "r²SCAN relaxation of the stack in our DFT code, 10 runs (204 atoms): 144 to 577 s each on 16 vCPUs (AMD EPYC, Intel Xeon)."]}